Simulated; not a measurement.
{"material": "amorphous Ge₀.₇Hf₀.₃O₂ on 4H-SiC", "family": "amorphous insulators on GaN and silicon carbide", "design": {"channel": "4H-SiC", "host": "Ge", "guest": "Hf", "share": 0.3, "nitrogen": 0}, "what": "one periodic stack of amorphous Ge₀.₇Hf₀.₃O₂ and 4H-SiC(0001), with two interfaces", "formula": "Hf10C120Ge24H24O80Si120", "method": "Quenched from the melt with the learned potential PET-MAD, and partly relaxed in r²SCAN with the channel's inner planes held. The barriers use this stack's line-up, HSE06 edges for the channel, and dielectric-dependent PBE0 edges for the vibrating glass. The channel is two mirrored halves, whose backs are capped with hydrogen and face each other across a gap.", "check_against_measurements": {"summary": "Barriers for holes were compared with 18 photoemission values from three groups, mostly of simple oxides on GaN. A change of insulator within one group's values was 0.63 eV off, against 1.03 eV for predicting no change, but among the metal oxides alone it was hardly better than predicting no change. Barriers for electrons failed the same check (1.6 eV off, no better than no change), and oxynitrides, the interface's own dipole and the other properties are unchecked.", "properties": {"barrier for holes": {"bar": "missed, with an error in a change of 0.63 eV, where 0.5 was allowed and predicting no change gives 1.03", "least_change_taken_as_resolved": "0.65 eV"}}, "failed": {"barrier for electrons": "an error in a change of 1.63 eV, against a bar of 0.50 and 1.60 for predicting no change"}}, "known_limit": "Against 12 measured cases on GaN and SiC, ten of this method's conduction edges were within about 0.8 eV, as often high as low. MgO's was about 3 eV too low, and that of an oxide of Al and Ti 1.5 eV too high. So a change in the barrier for electrons between insulators was no better than predicting none.", "caveats": ["By our own rule, a cell is partly crystallised if its cations' strongest Bragg peak is over half a perfect crystal's. Glassy ones have 0.15 to 0.4 of it, and some lie between.", "The hybrid's gaps of these glasses can miss those of real films by about 2 eV either way. Silica's is 9.9 eV against a measured 8.9 (Afanas'ev and Stesmans, 2000), and MgO's barriers on GaN are 2.3 eV for holes and 0.1 for electrons, against a measured 1.2 and 2.8 (Supardan and colleagues, 2019)."], "quench_ps": 13.8, "partly_crystallised": false, "strongest_bragg_peak_of_the_cations": 0.246, "barriers_ev": {"electrons": 1.09, "holes": 2.353}, "r2scan_gap_at_one_k_point_ev": 0.03, "largest_force_left_ev_angstrom": 0.132, "structure_from_learned_potential": {"lattice_angstrom": [[9.228, 5.328, 0.0], [-9.228, 5.328, 0.0], [0.0, 0.0, 45.788]], "sites_fractional": [["Si", 0.9972, 0.5004, 0.5997], ["Si", 0.1678, 0.8365, 0.5993], ["Si", 0.9942, 0.9978, 0.5993], ["Si", 0.1636, 0.3351, 0.6004], ["Si", 0.3356, 0.6701, 0.5986], ["Si", 0.3341, 0.1677, 0.5973], ["Si", 0.4983, 0.5003, 0.6003], ["Si", 0.6648, 0.8329, 0.5987], ["Si", 0.4998, 0.997, 0.5971], ["Si", 0.6683, 0.3308, 0.5972], ["Si", 0.8295, 0.6613, 0.6001], ["Si", 0.8281, 0.1631, 0.5998], ["C", 0.1664, 0.6682, 0.5856], ["C", 0.3334, 0.0001, 0.584], ["C", 0.1642, 0.167, 0.5856], ["C", 0.3313, 0.4995, 0.5855], ["C", 0.5005, 0.8326, 0.5834], ["C", 0.5007, 0.3351, 0.5848], ["C", 0.6649, 0.6661, 0.5855], ["C", 0.8304, 0.9991, 0.5844], ["C", 0.6649, 0.1634, 0.5835], ["C", 0.8324, 0.4991, 0.5838], ["C", 0.9983, 0.8319, 0.5857], ["C", 0.9966, 0.3318, 0.5857], ["Si", 0.1664, 0.6669, 0.5443], ["Si", 0.3332, 0.9997, 0.5434], ["Si", 0.1658, 0.1669, 0.5442], ["Si", 0.3328, 0.4997, 0.5443], ["Si", 0.5003, 0.8331, 0.5432], ["Si", 0.5003, 0.3343, 0.5438], ["Si", 0.6663, 0.6664, 0.5443], ["Si", 0.8326, 0.9998, 0.5438], ["Si", 0.6668, 0.166, 0.5433], ["Si", 0.8334, 0.5001, 0.5436], ["Si", 0.9994, 0.8327, 0.5444], ["Si", 0.9992, 0.3329, 0.5445], ["C", 0.1667, 0.5, 0.5299], ["C", 0.3333, 0.8333, 0.5299], ["C", 0.1667, 1.0, 0.5299], ["C", 0.3333, 0.3333, 0.5299], ["C", 0.5, 0.6667, 0.5299], ["C", 0.5, 0.1667, 0.5299], ["C", 0.6667, 0.5, 0.5299], ["C", 0.8333, 0.8333, 0.5299], ["C", 0.6667, 1.0, 0.5299], ["C", 0.8333, 0.3333, 0.5299], ["C", 0.0, 0.6667, 0.5299], ["C", 0.0, 0.1667, 0.5299], ["Si", 0.1667, 0.5, 0.4885], ["Si", 0.3333, 0.8333, 0.4885], ["Si", 0.1667, 1.0, 0.4885], ["Si", 0.3333, 0.3333, 0.4885], ["Si", 0.5, 0.6667, 0.4885], ["Si", 0.5, 0.1667, 0.4885], ["Si", 0.6667, 0.5, 0.4885], ["Si", 0.8333, 0.8333, 0.4885], ["Si", 0.6667, 1.0, 0.4885], ["Si", 0.8333, 0.3333, 0.4885], ["Si", 0.0, 0.6667, 0.4885], ["Si", 0.0, 0.1667, 0.4885], ["C", 0.1667, 0.6667, 0.4747], ["C", 0.3333, 0.0, 0.4747], ["C", 0.1667, 0.1667, 0.4747], ["C", 0.3333, 0.5, 0.4747], ["C", 0.5, 0.8333, 0.4747], ["C", 0.5, 0.3333, 0.4747], ["C", 0.6667, 0.6667, 0.4747], ["C", 0.8333, 0.0, 0.4747], ["C", 0.6667, 0.1667, 0.4747], ["C", 0.8333, 0.5, 0.4747], ["C", 0.0, 0.8333, 0.4747], ["C", 0.0, 0.3333, 0.4747], ["Si", 0.1667, 0.6667, 0.4335], ["Si", 0.3333, 0.0, 0.4335], ["Si", 0.1667, 0.1667, 0.4335], ["Si", 0.3333, 0.5, 0.4335], ["Si", 0.5, 0.8333, 0.4335], ["Si", 0.5, 0.3333, 0.4335], ["Si", 0.6667, 0.6667, 0.4335], ["Si", 0.8333, 0.0, 0.4335], ["Si", 0.6667, 0.1667, 0.4335], ["Si", 0.8333, 0.5, 0.4335], ["Si", 0.0, 0.8333, 0.4335], ["Si", 0.0, 0.3333, 0.4335], ["C", 1.0, 0.5, 0.4199], ["C", 0.1667, 0.8333, 0.4199], ["C", 0.0, 0.0, 0.4199], ["C", 0.1667, 0.3333, 0.4199], ["C", 0.3333, 0.6667, 0.4199], ["C", 0.3333, 0.1667, 0.4199], ["C", 0.5, 0.5, 0.4199], ["C", 0.6667, 0.8333, 0.4199], ["C", 0.5, 1.0, 0.4199], ["C", 0.6667, 0.3333, 0.4199], ["C", 0.8333, 0.6667, 0.4199], ["C", 0.8333, 0.1667, 0.4199], ["Si", 1.0, 0.5, 0.3785], ["Si", 0.1667, 0.8333, 0.3785], ["Si", 0.0, 0.0, 0.3785], ["Si", 0.1667, 0.3333, 0.3785], ["Si", 0.3333, 0.6667, 0.3785], ["Si", 0.3333, 0.1667, 0.3785], ["Si", 0.5, 0.5, 0.3785], ["Si", 0.6667, 0.8333, 0.3785], ["Si", 0.5, 1.0, 0.3785], ["Si", 0.6667, 0.3333, 0.3785], ["Si", 0.8333, 0.6667, 0.3785], ["Si", 0.8333, 0.1667, 0.3785], ["C", 0.1667, 0.6667, 0.3648], ["C", 0.3333, 0.0, 0.3648], ["C", 0.1667, 0.1667, 0.3648], ["C", 0.3333, 0.5, 0.3648], ["C", 0.5, 0.8333, 0.3648], ["C", 0.5, 0.3333, 0.3648], ["C", 0.6667, 0.6667, 0.3648], ["C", 0.8333, 0.0, 0.3648], ["C", 0.6667, 0.1667, 0.3648], ["C", 0.8333, 0.5, 0.3648], ["C", 0.0, 0.8333, 0.3648], ["C", 0.0, 0.3333, 0.3648], ["H", 0.1667, 0.6667, 0.3414], ["H", 0.3333, 0.0, 0.3414], ["H", 0.1667, 0.1667, 0.3414], ["H", 0.3333, 0.5, 0.3414], ["H", 0.5, 0.8333, 0.3414], ["H", 0.5, 0.3333, 0.3414], ["H", 0.6667, 0.6667, 0.3414], ["H", 0.8333, 0.0, 0.3414], ["H", 0.6667, 0.1667, 0.3414], ["H", 0.8333, 0.5, 0.3414], ["H", 0.0, 0.8333, 0.3414], ["H", 0.0, 0.3333, 0.3414], ["Si", 0.003, 0.5021, 0.0012], ["Si", 0.1676, 0.8415, 0.9983], ["Si", 0.0049, 0.0072, 0.9997], ["Si", 0.1678, 0.3373, 0.0018], ["Si", 0.3359, 0.6725, 0.9977], ["Si", 0.3352, 0.1716, 0.0001], ["Si", 0.5011, 0.5017, 0.0007], ["Si", 0.6721, 0.8354, 0.9963], ["Si", 0.5036, 0.0063, 0.0006], ["Si", 0.6749, 0.3372, 0.9998], ["Si", 0.8347, 0.6652, 0.0009], ["Si", 0.8388, 0.1736, 0.9999], ["C", 0.17, 0.6739, 0.0122], ["C", 0.3344, 0.0036, 0.0136], ["C", 0.1701, 0.1707, 0.0148], ["C", 0.3354, 0.5063, 0.0135], ["C", 0.5042, 0.8365, 0.0119], ["C", 0.5046, 0.3352, 0.0132], ["C", 0.6684, 0.6696, 0.0133], ["C", 0.8356, 0.0034, 0.0122], ["C", 0.671, 0.1698, 0.0141], ["C", 0.8367, 0.5014, 0.0152], ["C", 0.0013, 0.8375, 0.0132], ["C", 0.0019, 0.3363, 0.0154], ["Si", 0.1676, 0.6685, 0.0542], ["Si", 0.333, 0.0003, 0.0548], ["Si", 0.1671, 0.167, 0.0553], ["Si", 0.3337, 0.5018, 0.0547], ["Si", 0.501, 0.8334, 0.0539], ["Si", 0.5009, 0.3334, 0.0547], ["Si", 0.6669, 0.6677, 0.0545], ["Si", 0.8333, 0.0003, 0.0541], ["Si", 0.6677, 0.1673, 0.055], ["Si", 0.8336, 0.4998, 0.0554], ["Si", 0.0005, 0.8342, 0.0546], ["Si", 0.9998, 0.3334, 0.0556], ["C", 0.1667, 0.5, 0.0686], ["C", 0.3333, 0.8333, 0.0686], ["C", 0.1667, 1.0, 0.0686], ["C", 0.3333, 0.3333, 0.0686], ["C", 0.5, 0.6667, 0.0686], ["C", 0.5, 0.1667, 0.0686], ["C", 0.6667, 0.5, 0.0686], ["C", 0.8333, 0.8333, 0.0686], ["C", 0.6667, 1.0, 0.0686], ["C", 0.8333, 0.3333, 0.0686], ["C", 0.0, 0.6667, 0.0686], ["C", 0.0, 0.1667, 0.0686], ["Si", 0.1667, 0.5, 0.11], ["Si", 0.3333, 0.8333, 0.11], ["Si", 0.1667, 1.0, 0.11], ["Si", 0.3333, 0.3333, 0.11], ["Si", 0.5, 0.6667, 0.11], ["Si", 0.5, 0.1667, 0.11], ["Si", 0.6667, 0.5, 0.11], ["Si", 0.8333, 0.8333, 0.11], ["Si", 0.6667, 1.0, 0.11], ["Si", 0.8333, 0.3333, 0.11], ["Si", 0.0, 0.6667, 0.11], ["Si", 0.0, 0.1667, 0.11], ["C", 0.1667, 0.6667, 0.1238], ["C", 0.3333, 0.0, 0.1238], ["C", 0.1667, 0.1667, 0.1238], ["C", 0.3333, 0.5, 0.1238], ["C", 0.5, 0.8333, 0.1238], ["C", 0.5, 0.3333, 0.1238], ["C", 0.6667, 0.6667, 0.1238], ["C", 0.8333, 0.0, 0.1238], ["C", 0.6667, 0.1667, 0.1238], ["C", 0.8333, 0.5, 0.1238], ["C", 0.0, 0.8333, 0.1238], ["C", 0.0, 0.3333, 0.1238], ["Si", 0.1667, 0.6667, 0.165], ["Si", 0.3333, 0.0, 0.165], ["Si", 0.1667, 0.1667, 0.165], ["Si", 0.3333, 0.5, 0.165], ["Si", 0.5, 0.8333, 0.165], ["Si", 0.5, 0.3333, 0.165], ["Si", 0.6667, 0.6667, 0.165], ["Si", 0.8333, 0.0, 0.165], ["Si", 0.6667, 0.1667, 0.165], ["Si", 0.8333, 0.5, 0.165], ["Si", 0.0, 0.8333, 0.165], ["Si", 0.0, 0.3333, 0.165], ["C", 1.0, 0.5, 0.1786], ["C", 0.1667, 0.8333, 0.1786], ["C", 0.0, 0.0, 0.1786], ["C", 0.1667, 0.3333, 0.1786], ["C", 0.3333, 0.6667, 0.1786], ["C", 0.3333, 0.1667, 0.1786], ["C", 0.5, 0.5, 0.1786], ["C", 0.6667, 0.8333, 0.1786], ["C", 0.5, 1.0, 0.1786], ["C", 0.6667, 0.3333, 0.1786], ["C", 0.8333, 0.6667, 0.1786], ["C", 0.8333, 0.1667, 0.1786], ["Si", 1.0, 0.5, 0.22], ["Si", 0.1667, 0.8333, 0.22], ["Si", 0.0, 0.0, 0.22], ["Si", 0.1667, 0.3333, 0.22], ["Si", 0.3333, 0.6667, 0.22], ["Si", 0.3333, 0.1667, 0.22], ["Si", 0.5, 0.5, 0.22], ["Si", 0.6667, 0.8333, 0.22], ["Si", 0.5, 1.0, 0.22], ["Si", 0.6667, 0.3333, 0.22], ["Si", 0.8333, 0.6667, 0.22], ["Si", 0.8333, 0.1667, 0.22], ["C", 0.1667, 0.6667, 0.2337], ["C", 0.3333, 0.0, 0.2337], ["C", 0.1667, 0.1667, 0.2337], ["C", 0.3333, 0.5, 0.2337], ["C", 0.5, 0.8333, 0.2337], ["C", 0.5, 0.3333, 0.2337], ["C", 0.6667, 0.6667, 0.2337], ["C", 0.8333, 0.0, 0.2337], ["C", 0.6667, 0.1667, 0.2337], ["C", 0.8333, 0.5, 0.2337], ["C", 0.0, 0.8333, 0.2337], ["C", 0.0, 0.3333, 0.2337], ["H", 0.1667, 0.6667, 0.2571], ["H", 0.3333, 0.0, 0.2571], ["H", 0.1667, 0.1667, 0.2571], ["H", 0.3333, 0.5, 0.2571], ["H", 0.5, 0.8333, 0.2571], ["H", 0.5, 0.3333, 0.2571], ["H", 0.6667, 0.6667, 0.2571], ["H", 0.8333, 0.0, 0.2571], ["H", 0.6667, 0.1667, 0.2571], ["H", 0.8333, 0.5, 0.2571], ["H", 0.0, 0.8333, 0.2571], ["H", 0.0, 0.3333, 0.2571], ["O", 0.5769, 0.5243, 0.773], ["Ge", 0.8402, 0.6294, 0.9288], ["O", 0.8276, 0.5498, 0.8034], ["O", 0.2892, 0.3152, 0.6861], ["Hf", 0.4529, 0.4563, 0.9247], ["O", 0.4811, 0.6478, 0.9131], ["O", 0.1575, 0.3319, 0.9669], ["Ge", 0.542, 0.6106, 0.7446], ["O", 0.6578, 0.8377, 0.6347], ["O", 0.8159, 0.3185, 0.6829], ["O", 0.4791, 0.6748, 0.6812], ["O", 0.4278, 0.0795, 0.6799], ["Ge", 0.2611, 0.1353, 0.7108], ["O", 0.5071, 0.8927, 0.9154], ["Hf", 0.2072, 0.5595, 0.8605], ["O", 0.3701, 0.5298, 0.7295], ["O", 0.8238, 0.2994, 0.7957], ["Ge", 0.5442, 0.2293, 0.7454], ["O", 0.0208, 0.5107, 0.8483], ["O", 0.9916, 0.5064, 0.6344], ["O", 0.5828, 0.3192, 0.8317], ["O", 0.0251, 0.0284, 0.964], ["Ge", 0.1126, 0.1326, 0.8184], ["Hf", 0.7286, 0.8197, 0.9163], ["O", 0.1106, 0.0687, 0.7825], ["O", 0.3893, 0.0086, 0.8332], ["O", 0.9276, 0.6531, 0.6942], ["Ge", 0.8381, 0.7221, 0.7134], ["O", 0.682, 0.316, 0.6317], ["O", 0.8551, 0.879, 0.6985], ["O", 0.6449, 0.9788, 0.6774], ["Ge", 0.8562, 0.3636, 0.9444], ["O", 0.7232, 0.8189, 0.8095], ["O", 0.3523, 0.8163, 0.6825], ["O", 0.9914, 0.1844, 0.6854], ["O", 0.1701, 0.5035, 0.6893], ["Hf", 0.8259, 0.4078, 0.8337], ["O", 0.6694, 0.1896, 0.9157], ["O", 0.0303, 0.2371, 0.8149], ["O", 0.1586, 0.0317, 0.6804], ["O", 0.1811, 0.8585, 0.635], ["Ge", 0.3686, 0.7156, 0.9247], ["O", 0.1307, 0.0802, 0.9138], ["O", 0.4492, 0.1654, 0.7785], ["O", 0.6312, 0.4104, 0.6764], ["O", 0.2094, 0.3758, 0.8599], ["O", 0.6824, 0.8331, 0.961], ["Ge", 0.6446, 0.7669, 0.8443], ["Ge", 0.329, 0.6466, 0.7058], ["O", 0.2384, 0.3396, 0.9145], ["Ge", 0.3847, 0.9339, 0.7153], ["O", 0.8097, 0.145, 0.6351], ["Ge", 0.754, 0.5417, 0.7702], ["Ge", 0.4333, 0.1713, 0.8155], ["O", 0.1605, 0.3441, 0.6356], ["O", 0.4913, 0.4979, 0.6354], ["O", 0.0025, 0.4932, 0.966], ["O", 0.6948, 0.3374, 0.9642], ["Hf", 0.8494, 0.0021, 0.6662], ["O", 0.3037, 0.7019, 0.8286], ["Ge", 0.4965, 0.8243, 0.6565], ["Ge", 0.1423, 0.3409, 0.6739], ["O", 0.306, 0.2221, 0.8271], ["Ge", 0.2759, 0.0163, 0.6558], ["O", 0.3402, 0.7679, 0.7341], ["Ge", 0.5892, 0.4559, 0.8575], ["Ge", 0.4422, 0.8791, 0.8262], ["O", 0.3406, 0.1671, 0.6326], ["Ge", 0.1022, 0.1515, 0.7497], ["Hf", 0.497, 0.4775, 0.6783], ["O", 0.6661, 0.5834, 0.9159], ["O", 0.8189, 0.6394, 0.6346], ["O", 0.8396, 0.0464, 0.9089], ["O", 0.7667, 0.5146, 0.8637], ["O", 0.0714, 0.0591, 0.853], ["O", 0.6412, 0.6029, 0.7135], ["O", 0.3478, 0.04, 0.9166], ["O", 0.9734, 0.9938, 0.6341], ["O", 0.327, 0.172, 0.9641], ["Ge", 0.6704, 0.8972, 0.7818], ["O", 0.4881, 0.4875, 0.9657], ["O", 0.1677, 0.8623, 0.9621], ["Hf", 0.233, 0.2225, 0.8769], ["O", 0.5031, 0.0201, 0.9656], ["O", 0.3305, 0.6768, 0.9618], ["O", 0.4565, 0.3473, 0.8844], ["O", 0.953, 0.3149, 0.9153], ["O", 0.8264, 0.0511, 0.7697], ["Hf", 0.8449, 0.5025, 0.6637], ["O", 0.5346, 0.9333, 0.7927], ["O", 0.7857, 0.2195, 0.8586], ["O", 0.8722, 0.4952, 0.9179], ["O", 0.2302, 0.6511, 0.8998], ["O", 0.862, 0.7074, 0.7512], ["O", 0.562, 0.8728, 0.8518], ["O", 0.4319, 0.2765, 0.7244], ["O", 0.7519, 0.8072, 0.8739], ["O", 0.9117, 0.811, 0.9201], ["O", 0.6154, 0.795, 0.7503], ["Ge", 0.2054, 0.0206, 0.9417], ["O", 0.3545, 0.6912, 0.6333], ["Hf", 0.0418, 0.1959, 0.936], ["Hf", 0.6496, 0.1701, 0.6643], ["Ge", 0.9245, 0.227, 0.7848], ["O", 0.7123, 0.3867, 0.7482], ["O", 0.5546, 0.0853, 0.7287], ["O", 0.5314, 0.5739, 0.8442], ["O", 0.501, 0.9879, 0.6327], ["Ge", 0.5053, 0.0457, 0.9286], ["O", 0.832, 0.6446, 0.9666], ["Ge", 0.8043, 0.1794, 0.8934], ["O", 0.0576, 0.2852, 0.7559], ["O", 0.2584, 0.9819, 0.7285], ["O", 0.8553, 0.1952, 0.9639]]}, "structure_after_r2scan": {"lattice_angstrom": [[9.228, 5.328, 0.0], [-9.228, 5.328, 0.0], [0.0, 0.0, 45.788]], "sites_fractional": [["Si", 0.9996, 0.5009, 0.6001], ["Si", 0.1692, 0.8363, 0.5994], ["Si", 0.9955, 0.9974, 0.5995], ["Si", 0.1648, 0.3346, 0.6006], ["Si", 0.3368, 0.6693, 0.5989], ["Si", 0.3352, 0.1671, 0.5976], ["Si", 0.4993, 0.4993, 0.6005], ["Si", 0.6661, 0.8319, 0.599], ["Si", 0.5004, 0.9959, 0.5973], ["Si", 0.669, 0.3298, 0.5976], ["Si", 0.832, 0.6619, 0.6004], ["Si", 0.8293, 0.1623, 0.6], ["C", 0.1664, 0.6667, 0.5857], ["C", 0.3336, 0.9989, 0.5841], ["C", 0.1643, 0.1656, 0.5859], ["C", 0.331, 0.4979, 0.5856], ["C", 0.5007, 0.8308, 0.5835], ["C", 0.5008, 0.3336, 0.585], ["C", 0.6652, 0.6641, 0.5856], ["C", 0.8307, 0.9973, 0.5845], ["C", 0.665, 0.1617, 0.5838], ["C", 0.8323, 0.4972, 0.584], ["C", 0.9984, 0.8304, 0.5858], ["C", 0.9965, 0.3304, 0.5859], ["Si", 0.1669, 0.6671, 0.5443], ["Si", 0.3337, 1.0, 0.5434], ["Si", 0.1663, 0.1671, 0.5443], ["Si", 0.3333, 0.4999, 0.5443], ["Si", 0.5009, 0.8334, 0.5433], ["Si", 0.5009, 0.3343, 0.5439], ["Si", 0.6669, 0.6666, 0.5443], ["Si", 0.8331, 0.0001, 0.5438], ["Si", 0.6671, 0.1662, 0.5434], ["Si", 0.8339, 0.5004, 0.5436], ["Si", 0.9999, 0.833, 0.5443], ["Si", 0.9996, 0.3332, 0.5444], ["C", 0.1667, 0.5, 0.5299], ["C", 0.3333, 0.8333, 0.5299], ["C", 0.1667, 1.0, 0.5299], ["C", 0.3333, 0.3333, 0.5299], ["C", 0.5, 0.6667, 0.5299], ["C", 0.5, 0.1667, 0.5299], ["C", 0.6667, 0.5, 0.5299], ["C", 0.8333, 0.8333, 0.5299], ["C", 0.6667, 1.0, 0.5299], ["C", 0.8333, 0.3333, 0.5299], ["C", 0.0, 0.6667, 0.5299], ["C", 0.0, 0.1667, 0.5299], ["Si", 0.1667, 0.5, 0.4885], ["Si", 0.3333, 0.8333, 0.4885], ["Si", 0.1667, 1.0, 0.4885], ["Si", 0.3333, 0.3333, 0.4885], ["Si", 0.5, 0.6667, 0.4885], ["Si", 0.5, 0.1667, 0.4885], ["Si", 0.6667, 0.5, 0.4885], ["Si", 0.8333, 0.8333, 0.4885], ["Si", 0.6667, 1.0, 0.4885], ["Si", 0.8333, 0.3333, 0.4885], ["Si", 0.0, 0.6667, 0.4885], ["Si", 0.0, 0.1667, 0.4885], ["C", 0.1667, 0.6667, 0.4747], ["C", 0.3333, 0.0, 0.4747], ["C", 0.1667, 0.1667, 0.4747], ["C", 0.3333, 0.5, 0.4747], ["C", 0.5, 0.8333, 0.4747], ["C", 0.5, 0.3333, 0.4747], ["C", 0.6667, 0.6667, 0.4747], ["C", 0.8333, 0.0, 0.4747], ["C", 0.6667, 0.1667, 0.4747], ["C", 0.8333, 0.5, 0.4747], ["C", 0.0, 0.8333, 0.4747], ["C", 0.0, 0.3333, 0.4747], ["Si", 0.1667, 0.6667, 0.4335], ["Si", 0.3333, 0.0, 0.4335], ["Si", 0.1667, 0.1667, 0.4335], ["Si", 0.3333, 0.5, 0.4335], ["Si", 0.5, 0.8333, 0.4335], ["Si", 0.5, 0.3333, 0.4335], ["Si", 0.6667, 0.6667, 0.4335], ["Si", 0.8333, 0.0, 0.4335], ["Si", 0.6667, 0.1667, 0.4335], ["Si", 0.8333, 0.5, 0.4335], ["Si", 0.0, 0.8333, 0.4335], ["Si", 0.0, 0.3333, 0.4335], ["C", 1.0, 0.5, 0.4199], ["C", 0.1667, 0.8333, 0.4199], ["C", 0.0, 0.0, 0.4199], ["C", 0.1667, 0.3333, 0.4199], ["C", 0.3333, 0.6667, 0.4199], ["C", 0.3333, 0.1667, 0.4199], ["C", 0.5, 0.5, 0.4199], ["C", 0.6667, 0.8333, 0.4199], ["C", 0.5, 1.0, 0.4199], ["C", 0.6667, 0.3333, 0.4199], ["C", 0.8333, 0.6667, 0.4199], ["C", 0.8333, 0.1667, 0.4199], ["Si", 1.0, 0.5, 0.3785], ["Si", 0.1667, 0.8333, 0.3785], ["Si", 0.0, 0.0, 0.3785], ["Si", 0.1667, 0.3333, 0.3785], ["Si", 0.3333, 0.6667, 0.3785], ["Si", 0.3333, 0.1667, 0.3785], ["Si", 0.5, 0.5, 0.3785], ["Si", 0.6667, 0.8333, 0.3785], ["Si", 0.5, 1.0, 0.3785], ["Si", 0.6667, 0.3333, 0.3785], ["Si", 0.8333, 0.6667, 0.3785], ["Si", 0.8333, 0.1667, 0.3785], ["C", 0.1667, 0.6667, 0.3648], ["C", 0.3333, 0.0, 0.3648], ["C", 0.1667, 0.1667, 0.3648], ["C", 0.3333, 0.5, 0.3648], ["C", 0.5, 0.8333, 0.3648], ["C", 0.5, 0.3333, 0.3648], ["C", 0.6667, 0.6667, 0.3648], ["C", 0.8333, 0.0, 0.3648], ["C", 0.6667, 0.1667, 0.3648], ["C", 0.8333, 0.5, 0.3648], ["C", 0.0, 0.8333, 0.3648], ["C", 0.0, 0.3333, 0.3648], ["H", 0.1667, 0.6667, 0.3414], ["H", 0.3333, 0.0, 0.3414], ["H", 0.1667, 0.1667, 0.3414], ["H", 0.3333, 0.5, 0.3414], ["H", 0.5, 0.8333, 0.3414], ["H", 0.5, 0.3333, 0.3414], ["H", 0.6667, 0.6667, 0.3414], ["H", 0.8333, 0.0, 0.3414], ["H", 0.6667, 0.1667, 0.3414], ["H", 0.8333, 0.5, 0.3414], ["H", 0.0, 0.8333, 0.3414], ["H", 0.0, 0.3333, 0.3414], ["Si", 0.002, 0.5008, 0.001], ["Si", 0.1658, 0.8394, 0.9985], ["Si", 0.0023, 0.0043, 0.9999], ["Si", 0.1664, 0.3353, 0.0014], ["Si", 0.3333, 0.6706, 0.9977], ["Si", 0.334, 0.1699, 0.9996], ["Si", 0.4995, 0.5, 0.0007], ["Si", 0.669, 0.8333, 0.9968], ["Si", 0.5023, 0.0042, 0.0004], ["Si", 0.6734, 0.3353, 0.9996], ["Si", 0.8328, 0.6639, 0.0003], ["Si", 0.8371, 0.1714, 0.0001], ["C", 0.168, 0.6718, 0.0123], ["C", 0.3331, 0.002, 0.0134], ["C", 0.1686, 0.1684, 0.0146], ["C", 0.3332, 0.5042, 0.0134], ["C", 0.5012, 0.8342, 0.0121], ["C", 0.5029, 0.3331, 0.013], ["C", 0.6665, 0.6672, 0.0134], ["C", 0.833, 0.0008, 0.0125], ["C", 0.6688, 0.1676, 0.0141], ["C", 0.835, 0.5001, 0.0149], ["C", 0.9986, 0.8346, 0.0132], ["C", 0.0007, 0.3346, 0.0154], ["Si", 0.1675, 0.6683, 0.0542], ["Si", 0.3331, 0.0005, 0.0546], ["Si", 0.1673, 0.1671, 0.0551], ["Si", 0.3335, 0.5017, 0.0546], ["Si", 0.5006, 0.8332, 0.0539], ["Si", 0.5009, 0.3331, 0.0545], ["Si", 0.6669, 0.6675, 0.0545], ["Si", 0.8332, 0.0002, 0.0542], ["Si", 0.6677, 0.1673, 0.0549], ["Si", 0.8336, 0.4999, 0.0552], ["Si", 0.0001, 0.8338, 0.0545], ["Si", 0.0001, 0.3335, 0.0555], ["C", 0.1667, 0.5, 0.0686], ["C", 0.3333, 0.8333, 0.0686], ["C", 0.1667, 1.0, 0.0686], ["C", 0.3333, 0.3333, 0.0686], ["C", 0.5, 0.6667, 0.0686], ["C", 0.5, 0.1667, 0.0686], ["C", 0.6667, 0.5, 0.0686], ["C", 0.8333, 0.8333, 0.0686], ["C", 0.6667, 1.0, 0.0686], ["C", 0.8333, 0.3333, 0.0686], ["C", 0.0, 0.6667, 0.0686], ["C", 0.0, 0.1667, 0.0686], ["Si", 0.1667, 0.5, 0.11], ["Si", 0.3333, 0.8333, 0.11], ["Si", 0.1667, 1.0, 0.11], ["Si", 0.3333, 0.3333, 0.11], ["Si", 0.5, 0.6667, 0.11], ["Si", 0.5, 0.1667, 0.11], ["Si", 0.6667, 0.5, 0.11], ["Si", 0.8333, 0.8333, 0.11], ["Si", 0.6667, 1.0, 0.11], ["Si", 0.8333, 0.3333, 0.11], ["Si", 0.0, 0.6667, 0.11], ["Si", 0.0, 0.1667, 0.11], ["C", 0.1667, 0.6667, 0.1238], ["C", 0.3333, 0.0, 0.1238], ["C", 0.1667, 0.1667, 0.1238], ["C", 0.3333, 0.5, 0.1238], ["C", 0.5, 0.8333, 0.1238], ["C", 0.5, 0.3333, 0.1238], ["C", 0.6667, 0.6667, 0.1238], ["C", 0.8333, 0.0, 0.1238], ["C", 0.6667, 0.1667, 0.1238], ["C", 0.8333, 0.5, 0.1238], ["C", 0.0, 0.8333, 0.1238], ["C", 0.0, 0.3333, 0.1238], ["Si", 0.1667, 0.6667, 0.165], ["Si", 0.3333, 0.0, 0.165], ["Si", 0.1667, 0.1667, 0.165], ["Si", 0.3333, 0.5, 0.165], ["Si", 0.5, 0.8333, 0.165], ["Si", 0.5, 0.3333, 0.165], ["Si", 0.6667, 0.6667, 0.165], ["Si", 0.8333, 0.0, 0.165], ["Si", 0.6667, 0.1667, 0.165], ["Si", 0.8333, 0.5, 0.165], ["Si", 0.0, 0.8333, 0.165], ["Si", 0.0, 0.3333, 0.165], ["C", 1.0, 0.5, 0.1786], ["C", 0.1667, 0.8333, 0.1786], ["C", 0.0, 0.0, 0.1786], ["C", 0.1667, 0.3333, 0.1786], ["C", 0.3333, 0.6667, 0.1786], ["C", 0.3333, 0.1667, 0.1786], ["C", 0.5, 0.5, 0.1786], ["C", 0.6667, 0.8333, 0.1786], ["C", 0.5, 1.0, 0.1786], ["C", 0.6667, 0.3333, 0.1786], ["C", 0.8333, 0.6667, 0.1786], ["C", 0.8333, 0.1667, 0.1786], ["Si", 1.0, 0.5, 0.22], ["Si", 0.1667, 0.8333, 0.22], ["Si", 0.0, 0.0, 0.22], ["Si", 0.1667, 0.3333, 0.22], ["Si", 0.3333, 0.6667, 0.22], ["Si", 0.3333, 0.1667, 0.22], ["Si", 0.5, 0.5, 0.22], ["Si", 0.6667, 0.8333, 0.22], ["Si", 0.5, 1.0, 0.22], ["Si", 0.6667, 0.3333, 0.22], ["Si", 0.8333, 0.6667, 0.22], ["Si", 0.8333, 0.1667, 0.22], ["C", 0.1667, 0.6667, 0.2337], ["C", 0.3333, 0.0, 0.2337], ["C", 0.1667, 0.1667, 0.2337], ["C", 0.3333, 0.5, 0.2337], ["C", 0.5, 0.8333, 0.2337], ["C", 0.5, 0.3333, 0.2337], ["C", 0.6667, 0.6667, 0.2337], ["C", 0.8333, 0.0, 0.2337], ["C", 0.6667, 0.1667, 0.2337], ["C", 0.8333, 0.5, 0.2337], ["C", 0.0, 0.8333, 0.2337], ["C", 0.0, 0.3333, 0.2337], ["H", 0.1667, 0.6667, 0.2571], ["H", 0.3333, 0.0, 0.2571], ["H", 0.1667, 0.1667, 0.2571], ["H", 0.3333, 0.5, 0.2571], ["H", 0.5, 0.8333, 0.2571], ["H", 0.5, 0.3333, 0.2571], ["H", 0.6667, 0.6667, 0.2571], ["H", 0.8333, 0.0, 0.2571], ["H", 0.6667, 0.1667, 0.2571], ["H", 0.8333, 0.5, 0.2571], ["H", 0.0, 0.8333, 0.2571], ["H", 0.0, 0.3333, 0.2571], ["O", 0.5674, 0.5143, 0.7734], ["Ge", 0.8241, 0.6202, 0.928], ["O", 0.8089, 0.5301, 0.8057], ["O", 0.287, 0.3117, 0.6861], ["Hf", 0.4349, 0.4349, 0.9258], ["O", 0.4619, 0.6264, 0.9149], ["O", 0.1562, 0.326, 0.9664], ["Ge", 0.5368, 0.6038, 0.7451], ["O", 0.6588, 0.8338, 0.6351], ["O", 0.8155, 0.3156, 0.6831], ["O", 0.4774, 0.67, 0.6816], ["O", 0.4298, 0.077, 0.68], ["Ge", 0.2583, 0.1298, 0.7108], ["O", 0.504, 0.8765, 0.9159], ["Hf", 0.2029, 0.5626, 0.8576], ["O", 0.3647, 0.5246, 0.7301], ["O", 0.8057, 0.2795, 0.7958], ["Ge", 0.5381, 0.2221, 0.7459], ["O", 0.0022, 0.4798, 0.8521], ["O", 0.992, 0.5039, 0.6348], ["O", 0.5673, 0.2847, 0.8344], ["O", 0.018, 0.0216, 0.9643], ["Ge", 0.1087, 0.142, 0.8161], ["Hf", 0.7042, 0.8075, 0.9171], ["O", 0.1068, 0.0698, 0.7811], ["O", 0.3609, 0.9804, 0.8315], ["O", 0.9246, 0.6474, 0.6955], ["Ge", 0.8348, 0.7149, 0.7151], ["O", 0.6821, 0.314, 0.6323], ["O", 0.8571, 0.8745, 0.7], ["O", 0.6463, 0.9735, 0.6779], ["Ge", 0.8555, 0.3618, 0.9443], ["O", 0.6807, 0.784, 0.8116], ["O", 0.353, 0.8125, 0.6827], ["O", 0.9893, 0.1786, 0.6849], ["O", 0.1667, 0.4985, 0.6894], ["Hf", 0.8144, 0.3848, 0.8346], ["O", 0.6598, 0.1783, 0.9147], ["O", 0.0555, 0.2691, 0.809], ["O", 0.1584, 0.0279, 0.68], ["O", 0.183, 0.856, 0.6351], ["Ge", 0.3533, 0.701, 0.9242], ["O", 0.1275, 0.0708, 0.9138], ["O", 0.4386, 0.1593, 0.7786], ["O", 0.6331, 0.4135, 0.6767], ["O", 0.218, 0.3867, 0.8585], ["O", 0.6729, 0.8269, 0.9616], ["Ge", 0.5949, 0.7228, 0.845], ["Ge", 0.326, 0.6415, 0.706], ["O", 0.2206, 0.3286, 0.9134], ["Ge", 0.3826, 0.9283, 0.7157], ["O", 0.8095, 0.1411, 0.6353], ["Ge", 0.7444, 0.5304, 0.7718], ["Ge", 0.4177, 0.1497, 0.8156], ["O", 0.1596, 0.3404, 0.6358], ["O", 0.4909, 0.4955, 0.6355], ["O", 0.0015, 0.4901, 0.9659], ["O", 0.6933, 0.3334, 0.9641], ["Hf", 0.8496, 0.9934, 0.6667], ["O", 0.2219, 0.6744, 0.8191], ["Ge", 0.4968, 0.82, 0.6568], ["Ge", 0.14, 0.3364, 0.6739], ["O", 0.2948, 0.206, 0.8277], ["Ge", 0.2783, 0.0141, 0.6559], ["O", 0.3357, 0.7618, 0.7344], ["Ge", 0.5757, 0.4212, 0.86], ["Ge", 0.3827, 0.8341, 0.8202], ["O", 0.3431, 0.1652, 0.633], ["Ge", 0.0897, 0.1409, 0.7473], ["Hf", 0.4952, 0.4743, 0.6785], ["O", 0.6462, 0.562, 0.9154], ["O", 0.8223, 0.6397, 0.6349], ["O", 0.831, 0.0356, 0.9105], ["O", 0.7532, 0.4827, 0.8661], ["O", 0.0473, 0.072, 0.8506], ["O", 0.638, 0.5986, 0.7142], ["O", 0.3413, 0.0187, 0.9167], ["O", 0.9738, 0.9895, 0.6343], ["O", 0.3257, 0.1686, 0.9632], ["Ge", 0.6538, 0.8804, 0.784], ["O", 0.4838, 0.4831, 0.966], ["O", 0.1635, 0.8583, 0.9624], ["Hf", 0.2162, 0.2194, 0.8756], ["O", 0.5027, 0.0148, 0.9655], ["O", 0.3227, 0.674, 0.9618], ["O", 0.4369, 0.3184, 0.8861], ["O", 0.9434, 0.3055, 0.9155], ["O", 0.8215, 0.0302, 0.7778], ["Hf", 0.8446, 0.4997, 0.6643], ["O", 0.5163, 0.9168, 0.7935], ["O", 0.7747, 0.1921, 0.8581], ["O", 0.8696, 0.4935, 0.9184], ["O", 0.2211, 0.6457, 0.8983], ["O", 0.8553, 0.696, 0.7528], ["O", 0.4482, 0.7588, 0.8485], ["O", 0.4288, 0.2708, 0.7243], ["O", 0.6997, 0.8062, 0.8742], ["O", 0.8873, 0.7981, 0.9175], ["O", 0.6125, 0.7886, 0.7511], ["Ge", 0.206, 0.0138, 0.9409], ["O", 0.3554, 0.6879, 0.6336], ["Hf", 0.0326, 0.1841, 0.9367], ["Hf", 0.652, 0.1646, 0.6643], ["Ge", 0.9143, 0.2186, 0.7835], ["O", 0.7059, 0.3786, 0.7492], ["O", 0.5505, 0.0774, 0.7299], ["O", 0.5193, 0.5344, 0.8447], ["O", 0.5017, 0.9842, 0.633], ["Ge", 0.5018, 0.0314, 0.9283], ["O", 0.8257, 0.6436, 0.9658], ["Ge", 0.7972, 0.1673, 0.8937], ["O", 0.0187, 0.2562, 0.7505], ["O", 0.2551, 0.9757, 0.7283], ["O", 0.8525, 0.1911, 0.9642]]}, "definitions": "The barrier for holes is the channel's valence edge less the insulator's, and that for electrons is the insulator's conduction edge less the channel's. By our own rule, the glass's valence edge passes over one filled level for every 20 anions, which in oxides usually puts it 0.2 to 0.7 eV under the highest, and with nitrogen can put it further. Its conduction edge passes over up to as many empty levels that are spread over fewer than ten atoms.", "run_times": ["r²SCAN and HSE06 on the channel's crystal (8 atoms): 8 s on 16 vCPUs (Intel Xeon).", "melt, quench and vibrations of the glass with PET-MAD, 6 runs (111 atoms): 2,242 to 2,909 s each on 4 vCPUs (AMD EPYC).", "r²SCAN relaxation of the glass in the DFT code, 6 runs (111 atoms): 162 to 898 s each on 16 vCPUs (AMD EPYC).", "levels of the glass in the DFT code, once with HSE06 and twice with dielectric-dependent PBE0, 6 runs (111 atoms): 508 to 974 s each on 16 vCPUs (AMD EPYC).", "melt and quench of the insulator on the channel with PET-MAD, 10 runs (282 atoms): 1,278 to 1,921 s each on 16 vCPUs (AMD EPYC).", "r²SCAN relaxation of the stack in the DFT code, 10 runs (378 atoms): 232 to 785 s each on 16 vCPUs (Intel Xeon)."]}